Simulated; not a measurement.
{"formula": "Li2ZrO3", "space_group": "C2/c", "property": "relaxed structure and ground state", "method": {"name": "rev-vdW-DF2", "program": "VASP 6.6.1", "in_general": "The crystal is relaxed with density functional theory in VASP, a plane-wave PAW code, using rev-vdW-DF2, a nonlocal van der Waals functional, with spin. DFT starts from a learned potential's guess (PET-MAD or PET-OMat) where that lies near the starting structure, and from the starting structure too where the guess goes far. A few collinear magnetic orders are tried wherever a moment survives, and the relaxation keeps the starting symmetry unless such an order lowers it. All this is at 0 K, for perfectly ordered crystals, without zero-point energy, spin–orbit coupling or a Hubbard U. VASP gives the energies, forces and stresses, and our own optimiser moves the atoms and the cell, with the stress corrected for the finite cutoff."}, "values": {"volume_Å3_per_atom": 10.15, "density_g_per_cm3": 4.18, "formation_energy_eV_per_atom": -2.899, "band_gap_eV": 3.9, "least_direct_gap_eV": 3.92, "magnetic_order": "none"}, "structure": {"cell": {"a": 5.365, "b": 9.058, "c": 5.394, "beta": 111.74}, "sites": [["Li", "4e", 0, 0.242, 0.25], ["Li", "4e", 0, 0.9244, 0.25], ["Zr", "4e", 0, 0.5913, 0.25], ["O", "4c", 0.25, 0.25, 0], ["O", "8f", 0.2316, 0.4241, 0.5111]], "relaxed_in": "rev-vdW-DF2", "starting_structure": "a calculated one from the Materials Project", "before_relaxation": {"space_group": "C2/c", "cell": {"a": 5.349, "b": 9.029, "c": 5.385, "beta": 111.78}, "sites": [["Li", "4e", 0, 0.2403, 0.25], ["Li", "4e", 0, 0.9242, 0.25], ["Zr", "4e", 0, 0.5913, 0.25], ["O", "4c", 0.25, 0.25, 0], ["O", "8f", 0.2321, 0.4241, 0.5117]]}}, "notes_on_the_results": {"notes": ["Relaxed Li₂ZrO₃: space group C2/c, 12 atoms in the primitive cell, 10.15 Å³ per atom, 4.18 g/cm³", "Neighbours: Li1 has 6 O (2 at 2.15 and 4 at 2.23 Å) [LiO₆ octahedron, angles 84 to 95°]. Li2 has 6 O (2 at 2.06, 2 at 2.18 and 2 at 2.36 Å) [LiO₆ octahedron, uneven bonds, angles 86 to 96°]. Zr has 6 O (2 at 2.08, 2 at 2.10 and 2 at 2.13 Å) [ZrO₆ octahedron, angles 83 to 93°]. O1 has 2 Zr at 2.08 Å and 4 Li (2 at 2.18 and 2 at 2.23 Å). O2 has 4 Li at 2.06 to 2.36 Å and 2 Zr at 2.10 and 2.13 Å. The shortest Li–Li distance is 2.88 Å, Li–Zr 3.01 Å and Zr–Zr 3.16 Å.", "Formation energy: −2.899 eV per atom, from bcc Li (space group Im-3m), hcp Zr (space group P6_3/mmc) and O₂ molecules.", "Magnetism: no moments survive from a start with parallel spins.", "Band gap (rev-vdW-DF2): 3.90 eV, indirect, from Γ to the zone-boundary point k = (0, 1, 0). The least direct gap is 3.92 eV, at the zone-boundary point k = (0, 1, 0). Here k is in the reciprocal axes of the conventional cell."]}, "run_times": {"this_calculation": ["VASP, rev-vdW-DF2 single point, 2 runs (12 atoms): 38 s (36 k-points, spin-polarised, light settings) and 71 s (180 k-points) on 16 vCPUs (Intel Xeon).", "The learned potential PET-OMat, finite-difference Hessian to precondition DFT's relaxation (12 atoms): 10 s on 4 vCPUs (AMD EPYC).", "VASP, rev-vdW-DF2 relaxation (12 atoms, 36 k-points, 3 steps): 80 s on 16 vCPUs (Intel Xeon).", "VASP, rev-vdW-DF2 single point with band energies (12 atoms, 84 k-points, bands at 160 k-points): 1.8 min on 16 vCPUs (AMD EPYC).", "Together these used 80 vCPU-minutes."]}}